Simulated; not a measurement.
{"formula": "SrCa2Pd", "space_group": "Pnma", "property": "plasma frequency and Fermi velocity", "method": {"name": "r²SCAN", "program": "The DFT code and BoltzTraP2 26.3.1", "known_error": "In our tests on 28 metals, its plasma frequencies missed the measured ones by 13% in the median and were mostly too high, most of all in the magnets Fe and FeSn, at 1.7 and 2.6 times the measured."}, "notes": ["BoltzTraP2 interpolated the bands from 1190 irreducible k-points. The sums over the Fermi surface are at 300 K, without spin–orbit coupling. The plasma frequency is Drude's, unscreened. All electrons are taken to have one mean free path λ, which isn't calculated. Correlations that make electrons heavier are left out."], "structure": {"cell": {"a": 7.901, "b": 10.145, "c": 6.754}, "sites": [["Sr", "4c", 0.0407, 0.25, 0.1381], ["Ca", "8d", 0.1684, 0.0699, 0.6623], ["Pd", "4c", 0.3828, 0.25, 0.9264]], "relaxed_in": "r²SCAN", "starting_structure": "a calculated one from the Alexandria database"}, "values": {"plasma_frequency_eV": 2.26, "rms_fermi_velocity_1e5_m_per_s": 3.77, "resistivity_times_mean_free_path_1e-16_ohm_m2": 38.3, "lowest_plasma_frequency_eV": 1.85, "highest_plasma_frequency_eV": 2.7, "resistivity_times_mean_free_path_along_best_axis_1e-16_ohm_m2": 27.4, "resistivity_times_mean_free_path_along_worst_axis_1e-16_ohm_m2": 53.1}, "ground_state": {"method": "r²SCAN", "program": "dft", "energy_above_hull_meV_per_atom": 26, "magnetic_order": "none"}, "notes_on_the_results": {"notes": ["The plasma frequency is 2.70 eV along c, 2.16 along a and 1.85 along b, with a root mean square of 2.26. On their own k-mesh, these sums have 0.47 states per eV and atom at the Fermi level.", "The resistivity times λ is 27.4 × 10⁻¹⁶ Ω m² along c, 43.3 along a and 53.1 along b, with a harmonic mean of 38.3."]}, "run_times": {"this_property": ["r²SCAN single point with band energies, 10 runs (16 atoms, 90 k-points): from 9 s (bands at 36 k-points) to 2.2 min (bands at 595 k-points) on 16 vCPUs, summing to 11 min.", "BoltzTraP2, band interpolation and Boltzmann transport, 5 runs (16 atoms, 10 bands): from 2 s (36 irreducible k-points) to 8 s (1,190 irreducible k-points) on 4 vCPUs (AMD EPYC), summing to 19 s.", "Together these used 2.9 vCPU-hours."]}}